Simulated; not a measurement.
{"formula": "YSc3O", "space_group": "P2_1/c", "property": "magnetic ground state among collinear orders", "method": {"name": "r²SCAN", "program": "dft", "known_error": "On metals with no moment on V to Ni or in an f shell in our tests, it told rightly whether a magnet has a net moment or is an antiferromagnet in 4 of 7, gave moments to 7 of 18 that have no magnetic order, and made weak magnets' moments several times too large. Its competing phases and elements may have used one too. Put on one zero, their energies agreed within 0.13 meV per atom in nine of ten, but about one magnetic run in fifty ended in another state."}, "notes": ["The moments are spins alone, and a site's is that within a sphere whose radius is about 0.4 of its atom's shortest bond.", "A label such as Sc1 counts that element's sites, in the structure's order."], "caution": "Some of these results are doubtful; see the notes after them.", "structure": {"cell": {"a": 8.691, "b": 5.747, "c": 8.462, "beta": 101.63}, "sites": [["Y", "4e", 0.0639, 0.1052, 0.1906], ["Sc", "4e", 0.2096, 0.5913, 0.0672], ["Sc", "4e", 0.3348, 0.0726, 0.9446], ["Sc", "4e", 0.4458, 0.5846, 0.8158], ["O", "4e", 0.4395, 0.7435, 0.0596]], "relaxed_in": "r²SCAN", "starting_structure": "a calculated one from the Alexandria database"}, "values": {"magnetic_order": "antiferromagnetic", "kind_of_order_is_decided_in_this_method": true, "net_moment_μB_per_formula_unit": 0.0, "site_moments_μB": {"Y": [0.1, -0.1], "Sc1": [0.19, -0.19], "Sc2": [0.12, -0.12], "Sc3": [0.08, -0.08]}, "list_of_orders": [{"order": "the ground state's order (spins opposed in all of the Sc2–Sc2 pairs at 2.96 Å, all of the Sc1–Sc2 pairs at 3.31 Å, half of the Sc1–Y pairs at 3.38 Å, none of the Y–Y pairs at 3.44 Å and all of the Sc1–Sc2 pairs at 4.41 Å)", "energy_meV_per_magnetic_atom": -5.0}, {"order": "spins opposed in all of the Sc2–Sc2 pairs at 2.96 Å, none of the Sc1–Sc2 pairs at 3.31 Å, half of the Sc1–Y pairs at 3.38 Å, all of the Y–Y pairs at 3.44 Å and all of the Sc1–Sc2 pairs at 4.41 Å", "energy_meV_per_magnetic_atom": -3.0}, {"order": "spins opposed in all of the Y–Y pairs at 3.44 Å (0.3 μB on Y and 0.1 μB on Sc)", "energy_meV_per_magnetic_atom": -2.6}, {"order": "parallel spins (0.3 μB on Y and 0.1 μB on Sc)", "energy_meV_per_magnetic_atom": 0}]}, "ground_state": {"method": "r²SCAN", "program": "dft", "energy_above_hull_meV_per_atom": 79}, "notes_on_the_results": {"notes": ["By their coarse meshes of k-points, the list's energies can be several meV off.", "Spins are opposed in all of the Sc2–Sc2 pairs at 2.96 Å and in none of the Sc1–Sc2 pairs at 3.22 Å. The pairs that O bridges at over 140° are Sc–O–Sc at 4.43 Å (175°), all opposed. DFT often gives a metal weak moments that the real one lacks, so this one's may not be real.", "This is the lowest state found from 12 collinear starts. The list's distances and energies, per magnetic atom, are from rougher runs with fewer k-points, on the structure relaxed from parallel spins. With the two compared states relaxed and with the full k-points, this state lies 6.5 meV per magnetic atom below parallel spins. The list leaves out further states, from −2.4 up. The atoms that count as magnetic here are all of the Y and 2/3 of the Sc."]}}